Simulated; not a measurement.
{"formula": "Na3SbS3", "space_group": "P2_13", "property": "dielectric response", "method": {"name": "r²SCAN perturbation theory, at 0 K", "program": "dft", "known_error": "In our tests against measurements, in r²SCAN, electronic permittivities of main-group and closed-shell compounds were typically 4% too high (65 crystals), and static ones under 20 were 4% off (85, mostly measured at room temperature)."}, "notes": ["The indices and the reflectance, at normal incidence, hold well below the gap and above the vibrations, and the polarisability is by Clausius and Mossotti's relation.", "Tensors have x along a and y in the plane of a and b, and a Born tensor is that of the atom at its site's listed position, with a row for each direction of the field. An element's sites are numbered in the structure's order.", "The listed frequencies are harmonic, at Γ and transverse, with each degenerate set given once. Stability away from Γ wasn't calculated.", "The static permittivity is for a cell that keeps its shape, so it leaves out any part from a piezoelectric strain.", "The values leave out spin–orbit coupling.", "The remaining notes are on the crystal's structure and ground state.", "A real form can lie above another if it is made at high pressure or temperature. DFT can also misrank two forms, as r²SCAN puts rutile above anatase, and hcp Co above bcc.", "The gap in r²SCAN is typically 20 to 30% too narrow, by our tests."], "values": {"static_permittivity": 11.7, "electronic_permittivity": 4.57, "ionic_permittivity": 7.11, "refractive_index": 2.14, "principal_refractive_indices": [2.137, 2.137, 2.137], "birefringence": 0.0, "reflectance_below_the_gap": 0.131, "electronic_polarisability_Å3_per_formula_unit": 21.1, "static_permittivity_tensor": [[11.7, 0, 0], [0, 11.7, 0], [0, 0, 11.7]], "electronic_permittivity_tensor": [[4.57, 0, 0], [0, 4.57, 0], [0, 0, 4.57]], "born_charges_e": [{"site": "Na1", "mean": 1.05, "tensor": [[1.05, 0.25, 0.04], [0.04, 1.05, 0.25], [0.25, 0.04, 1.05]]}, {"site": "Na2", "mean": 1.05, "tensor": [[1.05, -0.21, -0.15], [-0.15, 1.05, -0.21], [-0.21, -0.15, 1.05]]}, {"site": "Na3", "mean": 1.41, "tensor": [[1.41, 0.14, -0.07], [-0.07, 1.41, 0.14], [0.14, -0.07, 1.41]]}, {"site": "Sb", "mean": 2.31, "tensor": [[2.31, -0.27, -0.11], [-0.11, 2.31, -0.27], [-0.27, -0.11, 2.31]]}, {"site": "S", "mean": -1.94, "tensor": [[-2.96, -0.19, 0.34], [-0.01, -1.34, 0.04], [0.69, -0.06, -1.52]]}], "infrared_active_frequencies_cm-1": [54, 67, 86, 93, 98, 106, 110, 116, 128, 135, 151, 158, 173, 182, 192, 203, 213, 312, 316, 349], "permittivity_that_each_adds": [0.0, 0.03, 0.16, 0.98, 1.09, 1.26, 0.37, 0.29, 0.04, 0.0, 0.0, 0.4, 0.54, 0.06, 0.91, 0.05, 0.0, 0.47, 0.43, 0.01], "other_optical_frequencies_cm-1": [55, 74, 80, 92, 98, 109, 118, 157, 171, 179, 192, 199, 306, 332], "highest_polar_longitudinal_frequency_cm-1": 355}, "measured": ["Measured: highest zone-centre phonon 334 cm⁻¹ (powder, FT-Raman)."], "structure": {"cell": {"a": 8.661}, "sites": [["Na", "4a", 0.0603, 0.0603, 0.0603], ["Na", "4a", 0.5691, 0.5691, 0.5691], ["Na", "4a", 0.8261, 0.8261, 0.8261], ["Sb", "4a", 0.2843, 0.2843, 0.2843], ["S", "12b", 0.0146, 0.2496, 0.3574]], "relaxed_in": "r²SCAN", "starting_structure": "a calculated one from the Materials Project"}, "ground_state": {"method": "r²SCAN", "program": "dft", "energy_above_hull_meV_per_atom": 8, "magnetic_order": "none"}, "notes_on_the_results": {"notes": ["Of the 7.11 that the ions add to the mean permittivity, 1.26 comes from the vibration at 106 cm⁻¹ (kinetic energy 90% Na), 1.09 from that at 98 cm⁻¹ (76% Na, 13% Sb and 11% S) and 0.98 from that at 93 cm⁻¹ (58% S and 40% Na). The lowest vibration that adds 0.1 or more is at 86 cm⁻¹ (47% Na and 46% S), and adds 0.16. The polar vibrations' mean frequency, weighted by what each adds and taken over inverse squares, is 121 cm⁻¹.", "The lowest optical vibration's kinetic energy is 52% Sb, 34% S and 14% Na, and the highest one's 85% S and 14% Sb.", "The remaining notes are on the crystal's structure and ground state.", "The crystal lies 8 meV per atom above another structure of this formula, one built by analogy with a form of Na₃SbO₃, in space group I-43m."]}, "run_times": {"this_property": ["r²SCAN DFPT Γ-point phonons, permittivity and Born charges with their ground state (28 atoms, 32 k-points, further k-points of its own for the field's response): 62 s on 16 vCPUs (AMD EPYC)."]}}